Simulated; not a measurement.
{"formula": "Hf2BCl2", "space_group": "R-3m", "property": "optical response and colour of a metal", "method": {"name": "r²SCAN+rVV10", "program": "dft", "known_error": "In our tests on 21 metals, its reflectance near 633 nm missed the measured one by 4 percentage points in the median, but by 19 to 28 in copper, TiN and AuAl₂, and in an earlier test by 38 in VN."}, "notes": ["The spectrum is that of independent particles, without local fields or spin–orbit coupling. The free electrons' damping isn't calculated, but taken as 0.1 eV. The transitions between bands are smeared by 0.1 eV, and their lifetimes, which would smooth peaks and dips, are left out.", "Local fields would change ε most for light polarised perpendicular to its layers.", "The lowest plasmon is taken as the first energy at which ε₁ rises through zero with an ε₂ under 2, or under 5 if that zero is sharp. The strongest peak of energy loss can lie far higher. Over 8 eV ε₁ often grazes zero, so the plasmon can be many eV wide, and another zero could have counted. Its energy hasn't been tested against measurement."], "values": {"unscreened_plasma_energy_of_free_electrons_eV": 4.01, "least_unscreened_plasma_energy_over_polarisations_eV": 0.42, "polarisation_of_plasmon_and_onset": "across c", "lowest_plasmon_eV": 11.71, "interband_onset_eV": 1.26, "reflectance_percent": {"450 nm": 18, "550 nm": 32, "633 nm": 36, "650 nm": 35}, "permittivity_at_633_nm": {"ε1": 3.0, "ε2": 4.7}, "dip_in_reflectance": {"wavelength_nm": 420, "reflectance_percent": 16}, "interband_ε2": {"0.5 eV": 0.0, "0.75 eV": 0.0, "1 eV": 0.04, "1.25 eV": 0.63, "1.5 eV": 3.1, "2 eV": 4.2, "3 eV": 2.3, "5 eV": 4.4}, "colour_CIELAB": {"L*": 63, "a*": -2, "b*": 21, "C*": 21}, "sunlight_absorbed_by_an_opaque_piece_percent": 61, "daylight_through_a_10_nm_film_percent": 58, "width_of_hyperbolic_range_eV": 1.0, "absorption_of_a_small_sphere_in_water_um2_per_um3": {"400 to 700 nm": 19, "700 to 1350 nm": 14}, "mean_interband_ε2_from_800_to_2500_nm": 0.66}, "structure": {"cell": {"a": 3.456, "c": 26.927}, "sites": [["Hf", "6c", 0, 0, 0.3795], ["B", "3a", 0, 0, 0], ["Cl", "6c", 0, 0, 0.2228]], "relaxed_in": "r²SCAN+rVV10", "starting_structure": "a calculated one from the Alexandria database"}, "ground_state": {"method": "r²SCAN+rVV10", "program": "dft", "energy_above_hull_meV_per_atom": 0, "magnetic_order": "none"}, "notes_on_the_results": {"notes": ["A reflectance is a flat surface's at normal incidence, and the colour is that of its mirror reflection in daylight. They and ε are means over polarisations. The film is free-standing, and the sunlight is AM1.5G. The sphere is far smaller than the wavelength, and a value for a range is a mean over photon energy. The dip is the lowest clear local minimum from 390 to 750 nm, and its place is only rough.", "The crystal is so anisotropic that the film is calculated from the whole tensor of ε, and not from its mean. The film's value is the daylight that passes through flat grains which are much wider than the wavelength, averaged over all their orientations, for unpolarised light that falls face on. A single crystal 10 nm thick would pass 54 to 63%, depending on its orientation. A film whose grains are far smaller than its thickness would pass 59%, by Bruggeman's effective medium. We haven't tested either model of the grains against a measured film, and grains of a size between them can give a value outside both.", "The free electrons' plasma energy is 4.01 eV (4.9 across c and 0.4 along c). The plasmon is given for light polarised across c, where the crystal conducts best. That polarisation's ε₁ first rises through zero at 1.47 eV, but with an ε₂ of 5.0 that is too damped to count as a plasmon. The lowest zero that is sharp, or has little loss, is the plasmon at 11.71 eV.", "Up to 8 eV, the mean ε₂ of the transitions between bands has local peaks of 4.8 at 1.9 eV, 4.8 at 3.7 eV, 4.9 at 4.5 eV and 7.6 at 5.4 eV. For light polarised across c, the ε₂ of the transitions between bands first reaches 1 at 1.26 eV. A clear window, in which it stays under 1 just above the plasmon, is looked for only where the plasmon lies under 5 eV.", "At 633 nm, by axis, ε is −1.0 + 6.8i across c and 11 + 0.68i along c. Depending on the polarisation, it reflects 39% across c and 29% along c, a contrast of 11 points by the unrounded values.", "Between 0.5 and 5 eV, a small sphere of it in water absorbs with its most prominent peak at 1.27 eV, where its cross-section for each volume is 40 μm² per μm³ and ε is −3.8 + 2.3i for the polarisation that absorbs most. The sphere's plasmon needs ε₁ near −3.5 and a small ε₂.", "From 0.3 eV, the lowest energy that is looked at, to 1.30 eV the crystal is hyperbolic: ε₁ is negative for one polarisation and positive for another, and in both larger in size than ε₂. The loss matters least at 0.89 eV, where ε is −21 + 3.4i across c and 8.1 + 0.02i along c. Its upper end is set by the negative ε₁, and just beyond it ε is −2.6 + 2.6i across c."]}, "run_times": {"this_property": ["r²SCAN+rVV10 single point with independent-particle optics (5 atoms, 784 k-points, 73 bands, k·p interpolation between the k-points): 37 s on 4 vCPUs (Intel Xeon)."]}}